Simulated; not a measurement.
{"formula": "Co3CrSe4", "space_group": "P-43m", "property": "infrared spectrum", "method": {"name": "r²SCAN+U (U = 2.3 eV on Co and 1 eV on Cr), from the harmonic vibrations at Γ and the Born charges, with those charges from Berry phases, and with the electronic permittivity in HSE06", "program": "dft", "known_error": "In our tests of r²SCAN on 200 measured infrared and Raman lines of 41 crystals, half of the frequencies were within 1.6% and nine in ten within 7%, soft ones worst, but no intensity was compared with a measurement; none of those tests was on a magnet or was in r²SCAN+U."}, "notes": ["By symmetry, the optical modes are 22A′ + 23A″, seen in both Raman and infrared spectra.", "Only a few kinds of bond are examined in naming a mode's motion, so it may also stretch others.", "The lines are at their harmonic, transverse frequencies. Stability away from Γ wasn't calculated. Intensities are areas, averaged over directions and for a mole of the formula as it's written. A relative one has the largest as 100. Brackets give the direction of the field that is absorbed. Only the main shares of the kinetic energy are given.", "The remaining notes are on the crystal's structure and ground state.", "r²SCAN's large moments can open a gap in a chalcogenide or pnictide of Fe, Co or Ni that is really a metal, as FeSe is, though a real gap may also be over twice as wide.", "r²SCAN can choose the wrong magnetic order, or give one to a crystal that really has none.", "r²SCAN puts the magnetic metals Cr, Fe and Co too low in energy beside many of their compounds, so this crystal's energy above the hull may be too high."], "caution": "The crystal's structure or ground state is in some doubt; see the notes after the results.", "values": {"infrared_active_lines": 45, "strongest_line_cm-1": 221, "its_intensity_km_per_mol": 361, "total_intensity_km_per_mol": 1455, "highest_polar_longitudinal_frequency_cm-1": 294, "lines": [{"frequency_cm-1": 38, "symmetry": "A′ (⊥ b)", "relative_intensity": 0, "raman_active": true, "kinetic_energy": "Se 57%, Co 43%"}, {"frequency_cm-1": 64, "symmetry": "A″ (∥ b)", "relative_intensity": 0, "raman_active": true, "kinetic_energy": "Se 52%, Co 25%, Cr 22%"}, {"frequency_cm-1": 71, "symmetry": "A′ (⊥ b)", "relative_intensity": 0, "raman_active": true, "kinetic_energy": "Se 62%, Co 28%"}, {"frequency_cm-1": 72, "symmetry": "A″ (∥ b)", "relative_intensity": 0, "raman_active": true, "kinetic_energy": "Se 57%, Co 38%"}, {"frequency_cm-1": 74, "symmetry": "A″ (∥ b)", "relative_intensity": 0, "raman_active": true, "kinetic_energy": "Se 53%, Co 42%"}, {"frequency_cm-1": 74, "symmetry": "A′ (⊥ b)", "relative_intensity": 6, "raman_active": true, "kinetic_energy": "Se 54%, Co 42%"}, {"frequency_cm-1": 78, "symmetry": "A″ (∥ b)", "relative_intensity": 0, "raman_active": true, "kinetic_energy": "Co 49%, Se 49%"}, {"frequency_cm-1": 78, "symmetry": "A′ (⊥ b)", "relative_intensity": 2, "raman_active": true, "kinetic_energy": "Se 53%, Co 45%"}, {"frequency_cm-1": 81, "symmetry": "A″ (∥ b)", "relative_intensity": 0, "raman_active": true, "kinetic_energy": "Se 54%, Co 41%"}, {"frequency_cm-1": 84, "symmetry": "A′ (⊥ b)", "relative_intensity": 3, "raman_active": true, "kinetic_energy": "Se 65%, Co 34%"}, {"frequency_cm-1": 103, "symmetry": "A′ (⊥ b)", "relative_intensity": 32, "raman_active": true, "kinetic_energy": "Se 64%, Cr 30%"}, {"frequency_cm-1": 112, "symmetry": "A″ (∥ b)", "relative_intensity": 0, "raman_active": true, "kinetic_energy": "Se 73%, Cr 19%"}, {"frequency_cm-1": 119, "symmetry": "A″ (∥ b)", "relative_intensity": 1, "raman_active": true, "kinetic_energy": "Se 77%, Co 18%"}, {"frequency_cm-1": 121, "symmetry": "A′ (⊥ b)", "relative_intensity": 0, "raman_active": true, "kinetic_energy": "Se 77%, Cr 16%"}, {"frequency_cm-1": 124, "symmetry": "A″ (∥ b)", "relative_intensity": 0, "raman_active": true, "kinetic_energy": "Se 71%, Co 24%"}, {"frequency_cm-1": 137, "symmetry": "A′ (⊥ b)", "relative_intensity": 16, "raman_active": true, "kinetic_energy": "Se 50%, Co 35%"}, {"frequency_cm-1": 139, "symmetry": "A″ (∥ b)", "relative_intensity": 0, "raman_active": true, "kinetic_energy": "Se 52%, Co 33%"}, {"frequency_cm-1": 153, "symmetry": "A′ (⊥ b)", "relative_intensity": 37, "raman_active": true, "kinetic_energy": "Co 43%, Se 43%"}, {"frequency_cm-1": 160, "symmetry": "A″ (∥ b)", "relative_intensity": 3, "raman_active": true, "kinetic_energy": "Co 54%, Se 28%, Cr 19%"}, {"frequency_cm-1": 163, "symmetry": "A′ (⊥ b)", "relative_intensity": 5, "raman_active": true, "kinetic_energy": "Se 76%, Co 17%"}, {"frequency_cm-1": 164, "symmetry": "A″ (∥ b)", "relative_intensity": 0, "raman_active": true, "kinetic_energy": "Se 78%, Co 18%"}, {"frequency_cm-1": 171, "symmetry": "A″ (∥ b)", "relative_intensity": 6, "raman_active": true, "kinetic_energy": "Se 56%, Co 31%"}, {"frequency_cm-1": 174, "symmetry": "A″ (∥ b)", "relative_intensity": 2, "raman_active": true, "kinetic_energy": "Se 51%, Co 39%"}, {"frequency_cm-1": 175, "symmetry": "A′ (⊥ b)", "relative_intensity": 0, "raman_active": true, "kinetic_energy": "Se 73%, Co 21%"}, {"frequency_cm-1": 181, "symmetry": "A′ (⊥ b)", "relative_intensity": 7, "raman_active": true, "kinetic_energy": "Co 47%, Se 46%"}, {"frequency_cm-1": 184, "symmetry": "A″ (∥ b)", "relative_intensity": 0, "raman_active": true, "kinetic_energy": "Se 56%, Co 42%", "motion": "stretches Co–Se"}, {"frequency_cm-1": 188, "symmetry": "A′ (⊥ b)", "relative_intensity": 0, "raman_active": true, "kinetic_energy": "Co 47%, Se 42%", "motion": "stretches Co–Se"}, {"frequency_cm-1": 190, "symmetry": "A″ (∥ b)", "relative_intensity": 9, "raman_active": true, "kinetic_energy": "Se 54%, Co 43%", "motion": "stretches Co–Se"}, {"frequency_cm-1": 200, "symmetry": "A′ (⊥ b)", "relative_intensity": 14, "raman_active": true, "kinetic_energy": "Co 54%, Se 45%", "motion": "stretches Co–Se"}, {"frequency_cm-1": 207, "symmetry": "A′ (⊥ b)", "relative_intensity": 20, "raman_active": true, "kinetic_energy": "Co 54%, Se 45%", "motion": "stretches Co–Se"}, {"frequency_cm-1": 209, "symmetry": "A″ (∥ b)", "relative_intensity": 13, "raman_active": true, "kinetic_energy": "Co 50%, Se 43%", "motion": "stretches Co–Se"}, {"frequency_cm-1": 212, "symmetry": "A″ (∥ b)", "relative_intensity": 2, "raman_active": true, "kinetic_energy": "Co 56%, Se 42%", "motion": "stretches Co–Se"}, {"frequency_cm-1": 218, "symmetry": "A″ (∥ b)", "relative_intensity": 3, "raman_active": true, "kinetic_energy": "Co 55%, Se 43%", "motion": "stretches Co–Se"}, {"frequency_cm-1": 219, "symmetry": "A′ (⊥ b)", "relative_intensity": 4, "raman_active": true, "kinetic_energy": "Co 58%, Se 37%", "motion": "stretches Co–Se"}, {"frequency_cm-1": 221, "symmetry": "A′ (⊥ b)", "relative_intensity": 100, "raman_active": true, "kinetic_energy": "Co 59%, Se 38%", "motion": "stretches Co–Se"}, {"frequency_cm-1": 225, "symmetry": "A′ (⊥ b)", "relative_intensity": 0, "raman_active": true, "kinetic_energy": "Co 63%, Se 37%", "motion": "stretches Co–Se"}, {"frequency_cm-1": 225, "symmetry": "A″ (∥ b)", "relative_intensity": 18, "raman_active": true, "kinetic_energy": "Co 67%, Se 31%", "motion": "stretches Co–Se"}, {"frequency_cm-1": 228, "symmetry": "A″ (∥ b)", "relative_intensity": 27, "raman_active": true, "kinetic_energy": "Co 67%, Se 33%", "motion": "stretches Co–Se"}, {"frequency_cm-1": 233, "symmetry": "A′ (⊥ b)", "relative_intensity": 54, "raman_active": true, "kinetic_energy": "Co 63%, Se 36%", "motion": "stretches Co–Se"}, {"frequency_cm-1": 257, "symmetry": "A′ (⊥ b)", "relative_intensity": 2, "raman_active": true, "kinetic_energy": "Cr 37%, Co 32%, Se 30%", "motion": "stretches Cr–Se and Co–Se"}, {"frequency_cm-1": 259, "symmetry": "A″ (∥ b)", "relative_intensity": 0, "raman_active": true, "kinetic_energy": "Cr 36%, Se 34%, Co 30%", "motion": "stretches Cr–Se and Co–Se"}, {"frequency_cm-1": 265, "symmetry": "A′ (⊥ b)", "relative_intensity": 1, "raman_active": true, "kinetic_energy": "Cr 50%, Se 30%, Co 19%", "motion": "stretches Cr–Se"}, {"frequency_cm-1": 279, "symmetry": "A″ (∥ b)", "relative_intensity": 5, "raman_active": true, "kinetic_energy": "Cr 50%, Se 27%, Co 22%", "motion": "stretches Cr–Se"}, {"frequency_cm-1": 287, "symmetry": "A″ (∥ b)", "relative_intensity": 0, "raman_active": true, "kinetic_energy": "Cr 59%, Se 27%", "motion": "stretches Cr–Se"}, {"frequency_cm-1": 291, "symmetry": "A′ (⊥ b)", "relative_intensity": 6, "raman_active": true, "kinetic_energy": "Cr 59%, Se 25%, Co 16%", "motion": "stretches Cr–Se"}]}, "structure": {"cell": {"a": 5.505}, "sites": [["Co", "3c", 0, 0.5, 0.5], ["Cr", "1b", 0.5, 0.5, 0.5], ["Se", "4e", 0.2465, 0.2465, 0.2465]], "relaxed_in": "r²SCAN", "starting_structure": "a calculated one from the Alexandria database"}, "ground_state": {"method": "r²SCAN", "program": "dft", "energy_above_hull_meV_per_atom": 123, "magnetic_order": "antiferromagnetic"}, "notes_on_the_results": {"notes": ["In r²SCAN the gap is under 0.3 eV, so the crystal was relaxed again in r²SCAN+U, with a U of 2.3 eV on Co and 1 eV on Cr. These results are for that crystal, and the structure that is given is the one from which it began. The new cell is 11.2% larger, with the space group Pc, and its gap on the k-mesh is 0.36 eV. Any axes, sites and symmetries in these results are that group's. In our tests HSE06's electronic permittivity was 5% below the measured one in MnO, and 7 to 25% below PBEsol+U's in four oxides.", "The Born charges, as means over directions and each element's atoms, are 1.71 for Co, 1.91 for Cr and −1.76 for Se. A line's dipole needn't follow from the mean Born charges, since their principal values run from 0.68 to 4.25 for Co, from 0.80 to 3.32 for Cr and from −2.82 to −0.43 for Se. A flat surface's strongest phonon polariton, at which the permittivity is −1, lies at 246 cm⁻¹.", "In r²SCAN+U the crystal relaxed again into space group Cm, with a volume 11% larger than the given structure's. So the given structure's own values may differ.", "The remaining notes are on the crystal's structure and ground state.", "In its magnetic order, a distortion strains the crystal by up to 2.1% and shifts atoms by up to 0.05 Å, which is averaged out in the structure that is given."]}, "run_times": {"this_property": ["r²SCAN+U single point, 6 runs (16 atoms, spin-polarised): from 47 s to 2.2 min (both of those: 24 k-points) on 4 vCPUs (Intel Xeon), summing to 7.7 min.", "r²SCAN+U single point (16 atoms, 128 k-points, spin-polarised): 2.4 min on 16 vCPUs (Intel Xeon).", "r²SCAN+U search for the lowest filling of the orbitals, 3 runs (16 atoms, 12 k-points, spin-polarised, light settings): 2.4 to 8.7 min each on 4 vCPUs (Intel Xeon), summing to 16 min.", "r²SCAN+U relaxation, 4 runs (16 atoms, spin-polarised): from 81 s (112 k-points, 2 steps) to 2.9 min (54 k-points, 5 steps) on 16 vCPUs (Intel Xeon), summing to 7.2 min.", "r²SCAN+U single point with band energies, 2 runs (16 atoms, 112 k-points, spin-polarised): 81 s (bands at 59 k-points) and 4.6 min (bands at 199 k-points) on 16 vCPUs (Intel Xeon).", "r²SCAN+U finite-difference Γ-point phonons with their ground state (16 atoms, 112 k-points, spin-polarised): 2.7 h on 16 vCPUs (Intel Xeon).", "r²SCAN+U single point with Berry-phase polarisation, 49 runs (16 atoms, 175 k-points, spin-polarised): 2.0 to 4.5 min each on 16 vCPUs (Intel Xeon), summing to 2.7 h.", "HSE06 single point (16 atoms, 24 k-points, spin-polarised): 42 min on 16 vCPUs (Intel Xeon).", "HSE06 DFPT permittivity and Born charges with their ground state (16 atoms, 24 k-points, further k-points of its own for the field's response, spin-polarised): 72 min on 32 vCPUs (Intel Xeon).", "Together these used 141 vCPU-hours."]}}